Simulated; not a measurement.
{"formula": "Y2FeRhGa4", "space_group": "Amm2", "property": "Bader charges", "method": {"name": "r²SCAN, with Bader's analysis of the density", "program": "our DFT code", "known_error": "In our tests on over 100 crystals, our DFT code's and VASP's mean charges of an element differed by 0.01 e in the median, and by about 0.3 e at most, in perchlorates, where our DFT code's match a calculation with all the electrons."}, "notes": ["Sites are numbered by element in the order of the structure's list, and are given only where an element's atoms differ by 0.05 e or more.", "A Bader charge is not an oxidation state: in a salt it's usually smaller, and in an alloy it also counts how the atoms share the space.", "Our own script averages the atoms' charges, and gives any maximum of the density on a bond between two like atoms of a non-metal or metalloid to those atoms.", "Electrons between the atoms, as in an electride, count as an atom's unless the density has a maximum there.", "The remaining notes are on the crystal's structure and ground state.", "r²SCAN puts the magnetic metals Cr, Fe and Co too low in energy beside many of their compounds, so one that has been made can seem unstable, most of all where that element is among its competing phases.", "r²SCAN can give a metal moments that are too large, or that the real one lacks, and can choose the wrong order."], "caution": "The crystal's structure or ground state is in some doubt; see the notes after the results.", "structure": {"cell": {"a": 6.491, "b": 4.318, "c": 10.246}, "sites": [["Y", "2a", 0, 0, 0], ["Y", "2b", 0.5, 0, 0.1616], ["Fe", "2a", 0, 0, 0.2889], ["Rh", "2b", 0.5, 0, 0.8767], ["Ga", "4c", 0.1926, 0, 0.7124], ["Ga", "4c", 0.3038, 0, 0.4474]], "relaxed_in": "r²SCAN", "starting_structure": "a calculated one from the Open Quantum Materials Database"}, "values": {"mean_charges_e": {"Y": 1.65, "Fe": -0.36, "Rh": -1.23, "Ga": -0.43}, "charges_of_unlike_sites_e": {"Y1": 1.61, "Y2": 1.68, "Ga1": -0.53, "Ga2": -0.33}, "mean_basin_volumes_Å3": {"Y": 15.3, "Fe": 16.6, "Rh": 21.6, "Ga": 18.7}}, "ground_state": {"method": "r²SCAN", "program": "our DFT code", "energy_above_hull_meV_per_atom": 91, "magnetic_order": "antiferromagnetic"}, "notes_on_the_results": {"notes": ["The remaining notes are on the crystal's structure and ground state.", "Against the structure on which the magnetic orders were first compared, the lowest one's relaxation strains the crystal by up to 1.8%."]}, "run_times": {"this_property": ["Our DFT code, r²SCAN single point with Bader charges (16 atoms, 320 k-points, spin-polarised): 3.3 min on 16 vCPUs (AMD EPYC)."]}}